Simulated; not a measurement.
{"material": "amorphous SiO₂/largely crystalline HfO₂ with an oxide layer of 75% Ga and 25% Tl", "family": "dipole layers between amorphous silica and largely crystalline hafnia", "design": {"dopant": "Tl", "codopant": "Ga", "share": 75}, "added_cations_1e14_per_cm2": {"Ga": 5.44, "Tl": 1.81}, "method": "Learned potentials made this structure. NEP89 quenched the two films, and PET-MAD relaxed them, and then, with every mass set to 25 u, melted the middle of the stack at 5000 K, held it at 3200 K for 4.5 ps, cooled it to 1400 K in 9 ps and then to 100 K, and relaxed it. r²SCAN at 500 eV (PAW, Γ point, dipole correction) then relaxed it for up to 12 steps, towards 0.12 eV/Å. Atoms tagged 0 stayed where the potentials put them, and those tagged 2 moved as one body. The undoped stacks' and crystalline oxides' values were calculated beforehand in the DFT code, with the same PAW files. A threshold shift is the vacuum step of a blank, which is the same stack with a layer of HfO₂, less this stack's.", "check_against_measurements": "This method missed its check: for six elements, differences between mean shifts were 0.32 V off, where 0.25 was allowed and predicting no change gives 0.44. That supports a large change's direction, and not its size. The other quantities are unchecked. No measured shift was compared for Ga. No measured shift was compared for Tl.", "limits": "There is no silicon channel, gate metal or fixed charge, and the layer was put at the interface by hand. The potentials have no explicit long-range electrostatics. PET-MAD's energies favour large dipoles more than r²SCAN's do, so it probably exaggerates differences between layers. The slab's free faces can set its gap. The melt's height is fixed by an assumed volume for each oxide, which the added thickness mostly repeats.", "note": "This is one small glass. Its step scatters from glass to glass by 0.6 to 1.2 V, depending on the layer, so only the mean of many is a prediction. A state's shares are as the DFT code divides it among the atoms, and another division would give other shares.", "zero_of_the_shifts": "The blank only adds HfO₂ to HfO₂, which should shift nothing, yet its vacuum step lies 0.26 ± 0.05 V from that of the stack with no layer, for an unknown cause. So the zero of these shifts is unsure by about that much, and those from the blank were mostly more negative than the measured ones.", "threshold_shift_of_all_cells_V": {"mean": -0.435, "standard_error": 0.077, "cells": 125, "mean_from_the_stack_with_no_layer": -0.174}, "r2SCAN": {"vacuum_step_hafnia_less_silica_eV": -0.277, "slab_gap_eV": 3.305, "highest_filled_state_shares": {"Si": 0.0, "O": 0.95, "Hf": 0.04, "Tl": 0.0, "Ga": 0.0}, "lowest_empty_state_shares": {"Si": 0.01, "O": 0.45, "Hf": 0.04, "Tl": 0.11, "Ga": 0.38}, "threshold_shift_V": -1.128, "largest_force_left_eV_per_angstrom": 0.088, "dopants": {"Ga": {"effective_coordination_number": 3.91, "oxygen_bond_angstrom": 1.864, "share_of_its_oxygens_on_Si": 0.18, "share_of_its_oxygens_on_Hf": 0.71}, "Tl": {"effective_coordination_number": 2.58, "oxygen_bond_angstrom": 2.61, "share_of_its_oxygens_on_Si": 0.29, "share_of_its_oxygens_on_Hf": 0.57}}, "Si_O_Si_bridges": 46, "oxygens_on_one_Si": 4, "O_O_bonds": 0}, "structure_from_the_learned_potentials": {"cell_angstrom": [10.5, 10.5, 29.0], "elements": "Si O Si O O Si Si O Si O O O O Si O Si O O O O Si O Si O O Si Si Si O O O O Si O O Si O O O Si O O O Si O Si O O O O O O O Si Si O O O O O O O Si Si Si O Si O O Si O O O Hf O O O Hf Hf O Hf O O O O O O O O O O Hf O O O Hf O O O Hf O O O O O Hf O O O Hf O Hf O Hf Hf O Hf O O O O O Hf Hf O Hf Hf O O O Hf O Hf Hf O O Hf O O O Hf O Hf Hf Tl O O Ga Ga O O Ga O O O O O Ga Ga O Ga Tl", "tags": "000011000110111111111010000111101010110101001101010011001110000000001100122111212212122122211111112122112221221221221211122211112212211221222111111111111111111111", "positions_angstrom": [[4.75, 7.036, 8.791], [2.42, 5.132, 6.045], [0.911, 1.338, 6.31], [9.968, 1.146, 5.541], [8.584, 0.975, 12.122], [7.379, 5.711, 9.436], [4.015, 5.354, 6.423], [6.361, 6.863, 9.001], [9.177, 10.267, 5.974], [10.36, 8.169, 10.09], [5.854, 0.496, 11.971], [8.077, 5.046, 8.144], [1.563, 9.44, 17.912], [4.408, 0.525, 11.221], [6.672, 4.682, 10.473], [0.344, 8.2, 11.664], [6.348, 5.325, 13.099], [10.157, 6.83, 12.252], [4.582, 0.763, 9.622], [2.221, 8.79, 9.42], [1.434, 4.647, 9.585], [4.184, 5.686, 8.032], [3.048, 8.374, 10.744], [8.884, 2.545, 8.256], [4.571, 6.675, 5.635], [6.017, 2.934, 6.398], [1.333, 4.062, 6.639], [7.133, 1.41, 11.532], [1.935, 7.876, 11.816], [8.71, 4.626, 12.225], [3.837, 9.547, 11.489], [9.097, 10.41, 7.614], [2.18, 2.687, 11.946], [2.568, 8.235, 5.654], [3.363, 1.607, 11.747], [8.727, 3.839, 7.283], [10.49, 9.702, 12.169], [7.086, 1.316, 9.892], [7.56, 3.459, 6.193], [9.54, 5.645, 11.284], [10.188, 4.301, 6.645], [6.787, 2.825, 12.202], [1.618, 2.688, 5.804], [0.97, 7.788, 9.007], [1.554, 6.258, 9.219], [10.11, 0.704, 11.604], [4.386, 8.223, 7.731], [0.748, 1.827, 12.007], [6.209, 0.022, 7.65], [9.948, 0.695, 10.005], [0.701, 8.116, 7.472], [10.209, 9.089, 5.454], [2.246, 3.796, 10.728], [3.427, 3.624, 14.732], [6.171, 10.5, 6.02], [0.667, 1.459, 7.91], [8.505, 6.439, 10.33], [4.855, 9.996, 15.078], [4.139, 7.264, 10.276], [5.818, 1.536, 5.558], [7.659, 10.104, 5.444], [1.819, 3.884, 8.16], [4.148, 8.184, 6.108], [5.887, 1.155, 8.76], [1.2, 8.951, 6.168], [4.926, 4.071, 6.005], [9.696, 1.158, 8.5], [5.078, 9.391, 5.519], [10.461, 4.703, 10.322], [7.08, 4.394, 12.045], [1.77, 10.483, 6.18], [5.759, 2.565, 7.969], [3.625, 8.169, 16.479], [4.246, 2.46, 23.132], [0.246, 9.463, 21.543], [6.338, 2.658, 17.729], [7.339, 4.571, 15.918], [5.49, 9.602, 19.4], [6.912, 7.709, 22.029], [4.51, 2.435, 14.938], [4.249, 5.958, 23.131], [3.103, 0.71, 23.554], [9.52, 8.88, 17.389], [5.545, 7.708, 23.501], [1.344, 5.88, 17.9], [0.248, 5.962, 21.543], [5.497, 9.462, 21.545], [4.2, 5.013, 14.914], [0.294, 4.209, 23.498], [8.022, 2.459, 21.74], [8.025, 5.96, 21.738], [2.67, 4.179, 18.241], [6.699, 7.799, 19.923], [1.284, 0.649, 19.92], [4.078, 4.181, 19.731], [5.222, 5.962, 19.452], [9.176, 2.83, 17.574], [9.434, 0.622, 18.88], [8.353, 4.21, 23.551], [10.452, 5.898, 19.408], [5.494, 2.461, 21.545], [3.105, 7.71, 23.553], [1.317, 2.375, 18.01], [4.165, 7.87, 19.394], [0.243, 2.458, 21.54], [9.498, 2.458, 23.128], [3.102, 4.21, 23.556], [3.847, 5.81, 17.898], [5.544, 4.209, 23.501], [9.501, 9.459, 23.132], [4.035, 0.713, 19.94], [9.498, 5.958, 23.128], [0.296, 0.711, 23.5], [7.706, 4.245, 17.943], [1.661, 4.21, 22.027], [2.775, 9.461, 21.741], [5.372, 1.304, 16.333], [5.497, 5.959, 21.544], [9.098, 5.943, 17.788], [1.399, 7.688, 19.837], [1.357, 4.177, 19.844], [8.355, 0.712, 23.556], [4.248, 9.46, 23.13], [6.911, 0.71, 22.03], [3.843, 2.452, 17.905], [0.05, 9.406, 19.389], [2.667, 7.477, 18.126], [6.62, 0.728, 19.878], [2.772, 2.461, 21.742], [2.776, 5.959, 21.741], [5.296, 2.45, 19.474], [5.545, 0.711, 23.502], [1.661, 0.709, 22.026], [2.756, 0.746, 18.416], [2.596, 0.741, 16.222], [8.023, 9.46, 21.747], [1.663, 7.71, 22.027], [4.597, 10.462, 17.709], [8.354, 7.707, 23.555], [0.296, 7.711, 23.499], [6.911, 4.21, 22.027], [6.61, 4.187, 19.833], [7.958, 7.601, 18.241], [10.321, 2.482, 19.406], [6.424, 8.007, 12.772], [10.293, 0.838, 16.016], [2.512, 3.418, 13.351], [5.46, 8.519, 16.119], [3.042, 9.611, 15.402], [2.188, 3.583, 15.881], [6.5, 8.862, 17.614], [1.247, 1.998, 16.155], [6.271, 7.256, 15.105], [9.294, 4.21, 19.636], [9.364, 7.728, 19.708], [6.585, 6.056, 18.024], [7.251, 0.729, 16.166], [0.327, 9.539, 16.28], [6.001, 5.41, 14.97], [1.383, 8.997, 14.945], [8.713, 1.09, 17.128], [9.568, 5.481, 15.236]]}, "structure_after_r2SCAN": {"cell_angstrom": [10.5, 10.5, 29.0], "elements": "Si O Si O O Si Si O Si O O O O Si O Si O O O O Si O Si O O Si Si Si O O O O Si O O Si O O O Si O O O Si O Si O O O O O O O Si Si O O O O O O O Si Si Si O Si O O Si O O O Hf O O O Hf Hf O Hf O O O O O O O O O O Hf O O O Hf O O O Hf O O O O O Hf O O O Hf O Hf O Hf Hf O Hf O O O O O Hf Hf O Hf Hf O O O Hf O Hf Hf O O Hf O O O Hf O Hf Hf Tl O O Ga Ga O O Ga O O O O O Ga Ga O Ga Tl", "tags": "000011000110111111111010000111101010110101001101010011001110000000001100122111212212122122211111112122112221221221221211122211112212211221222111111111111111111111", "positions_angstrom": [[4.75, 7.036, 8.791], [2.42, 5.132, 6.045], [0.911, 1.338, 6.31], [9.968, 1.146, 5.541], [8.53, 0.92, 12.119], [7.358, 5.696, 9.429], [4.015, 5.354, 6.423], [6.361, 6.863, 9.001], [9.177, 10.267, 5.974], [10.353, 8.115, 10.096], [5.801, 0.466, 11.961], [8.077, 5.046, 8.144], [0.887, 9.178, 17.652], [4.356, 0.53, 11.213], [6.624, 4.639, 10.41], [0.31, 8.143, 11.684], [6.106, 5.258, 12.995], [10.11, 6.788, 12.27], [4.57, 0.77, 9.614], [2.203, 8.795, 9.424], [1.392, 4.649, 9.57], [4.184, 5.686, 8.032], [3.019, 8.363, 10.751], [8.884, 2.545, 8.256], [4.571, 6.675, 5.635], [6.017, 2.934, 6.398], [1.333, 4.062, 6.639], [7.085, 1.369, 11.53], [1.908, 7.83, 11.809], [8.581, 4.636, 12.213], [3.761, 9.565, 11.484], [9.097, 10.41, 7.614], [2.068, 2.642, 11.858], [2.568, 8.235, 5.654], [3.315, 1.623, 11.732], [8.727, 3.839, 7.283], [10.444, 9.655, 12.138], [7.077, 1.293, 9.889], [7.56, 3.459, 6.193], [9.475, 5.627, 11.299], [10.188, 4.301, 6.645], [6.733, 2.789, 12.177], [1.618, 2.688, 5.804], [0.97, 7.788, 9.007], [1.548, 6.25, 9.197], [10.039, 0.634, 11.576], [4.386, 8.223, 7.731], [0.672, 1.753, 11.93], [6.209, 0.022, 7.65], [9.887, 0.64, 9.982], [0.701, 8.116, 7.472], [10.209, 9.089, 5.454], [2.194, 3.738, 10.65], [2.974, 3.495, 14.665], [6.171, 10.5, 6.02], [0.667, 1.459, 7.91], [8.458, 6.43, 10.339], [4.217, 9.718, 14.843], [4.125, 7.275, 10.267], [5.818, 1.536, 5.558], [7.659, 10.104, 5.444], [1.819, 3.884, 8.16], [4.148, 8.184, 6.108], [5.887, 1.155, 8.76], [1.2, 8.951, 6.168], [4.926, 4.071, 6.005], [9.696, 1.158, 8.5], [5.078, 9.391, 5.519], [10.423, 4.715, 10.327], [6.958, 4.365, 11.998], [1.77, 10.483, 6.18], [5.759, 2.565, 7.969], [2.968, 7.891, 16.236], [3.507, 2.181, 22.897], [-0.493, 9.185, 21.308], [5.718, 2.324, 17.528], [6.831, 4.264, 15.724], [4.787, 9.322, 19.181], [6.173, 7.431, 21.794], [3.988, 2.247, 14.801], [3.51, 5.68, 22.896], [2.364, 0.432, 23.318], [8.861, 8.594, 17.122], [4.806, 7.43, 23.266], [0.643, 5.599, 17.669], [-0.491, 5.683, 21.308], [4.757, 9.184, 21.31], [3.786, 4.852, 14.884], [-0.446, 3.931, 23.263], [7.283, 2.181, 21.505], [7.285, 5.682, 21.503], [1.996, 3.906, 18.044], [5.978, 7.491, 19.678], [0.571, 0.376, 19.672], [3.377, 3.912, 19.521], [4.531, 5.7, 19.214], [8.555, 2.594, 17.305], [8.752, 0.362, 18.584], [7.613, 3.932, 23.316], [9.749, 5.634, 19.179], [4.754, 2.183, 21.31], [2.365, 7.432, 23.318], [0.654, 2.102, 17.761], [3.453, 7.616, 19.142], [-0.496, 2.18, 21.306], [8.759, 2.18, 22.893], [2.363, 3.932, 23.321], [3.146, 5.544, 17.691], [4.805, 3.93, 23.266], [8.762, 9.18, 22.896], [3.324, 0.421, 19.713], [8.758, 5.68, 22.893], [-0.443, 0.432, 23.265], [7.042, 3.956, 17.755], [0.922, 3.932, 21.792], [2.035, 9.182, 21.506], [4.784, 1.001, 16.11], [4.758, 5.681, 21.309], [8.422, 5.675, 17.57], [0.678, 7.419, 19.578], [0.632, 3.888, 19.608], [7.616, 0.433, 23.321], [3.509, 9.182, 22.895], [6.172, 0.432, 21.795], [3.175, 2.177, 17.708], [-0.652, 9.136, 19.14], [1.97, 7.204, 17.882], [5.912, 0.447, 19.657], [2.032, 2.182, 21.508], [2.036, 5.68, 21.506], [4.608, 2.168, 19.249], [4.805, 0.433, 23.268], [0.922, 0.431, 21.791], [2.081, 0.472, 18.183], [1.981, 0.486, 15.953], [7.284, 9.182, 21.512], [0.924, 7.432, 21.792], [3.932, 10.2, 17.478], [7.615, 7.429, 23.32], [-0.444, 7.433, 23.264], [6.171, 3.932, 21.792], [5.896, 3.918, 19.601], [7.264, 7.327, 17.981], [9.647, 2.21, 19.163], [6.412, 7.971, 12.886], [9.696, 0.605, 15.75], [2.189, 3.45, 13.227], [4.792, 8.272, 15.935], [2.395, 9.337, 15.164], [1.656, 3.365, 15.715], [5.835, 8.64, 17.416], [0.668, 1.76, 15.911], [5.825, 7.068, 15.049], [8.58, 3.924, 19.4], [8.642, 7.476, 19.461], [5.894, 5.762, 17.77], [6.655, 0.465, 15.835], [-0.324, 9.287, 16.036], [5.579, 5.231, 14.831], [0.736, 8.709, 14.71], [8.091, 0.864, 16.826], [9.232, 4.924, 15.244]]}, "run_times": ["melt and quench of 2 cells with the learned potential PET-MAD, 64 runs (162 atoms): 3,101 to 7,456 s each on 4 vCPUs (AMD EPYC, Intel Xeon).", "r²SCAN relaxation, 126 runs (162 atoms): 112 to 1,014 s each on 16 vCPUs (AMD EPYC, Intel Xeon).", "HSE06 single point, 4 runs (162 atoms): 435 to 557 s each on 16 vCPUs (AMD EPYC)."]}